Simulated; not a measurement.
{"step": "Mo(cyclo[CCHCHCHCH])(CH2CHCH2)(CO)2* → Mo(CH2CHCH2)(CO)2* + cyclo[CCHCHCHCH]*", "face": "Mo(111)", "about": "Part of a network of reactions for the thermal atomic layer deposition of Mo on itself. The slab was cut from the crystal at rev-vdW-DF2's lattice (a = 3.149 Å), and is 9.7 Å thick, with its lowest 50% of atoms held. In rev-vdW-DF2 its surface energy is 8% above that of the lowest face that was tried, (110). In rev-vdW-DF2's tests of this slab with Cl, CO and an adatom, a finer k-mesh than the energies' moved an energy of adsorption by up to 0.03 eV (1.5%), a wider cell (where the site was the same) by 0.010 eV (0.6%), and more held layers by 0.06 eV (3.7%), where the percentages are of those energies' mean size.", "method": "Plane-wave PAW DFT in our DFT code. rev-vdW-DF2 made the structures and vibrations, from starts that learned potentials proposed, and r²SCAN+rVV10, optB88-vdW and RPBE are single points on those structures. optB88-vdW is close kin to rev-vdW-DF2, so their agreement shows little, and RPBE has no dispersion, so it binds large fragments too weakly. A star marks what is adsorbed. Each fragment is alone in its cell on a clean face, where a film that grows is crowded and rough. Energies are electronic, with no zero-point energy unless they say so. The slab is Mo108, with its lowest 54 atoms held, in a cell of 1.55 nm² by 27.5 Å, with a dipole correction. Its k-mesh is 2×2 shifted for structures and 2×2 shifted for energies, which are extrapolated from a Gaussian smearing of 0.2 eV. Each energy had a search for lower electronic states. rev-vdW-DF2's also tested for a magnet, and the other methods have spin only where it found one. Wavenumbers are with the slab held still, so by the reduced mass the stretch of a bond to one of its atoms is too low, by up to about half where that atom is much the lighter. Reactants and products are each at their lowest found, and apart, from runs that aren't among those timed here. Atoms count as bonded within 1.22 times the sum of their covalent radii plus 0.1 Å, and hollows of different stacking aren't told apart.", "search": "The learned potential PET-MAD began 32 scans, and refined the lowest, which it also tried at 24 other places. Another learned potential climbed from 32 copies of the lowest tops. A second search began from a low pose of Mo(cyclo[CCHCHCHCH])(CH2CHCH2)(CO)2* that DFT had relaxed. DFT tried 3 of the lowest paths, and a lower one may exist. Moves between sites and conformers are taken to be faster than the step. One calculator jumped between all these structures, which is the likely cause of any warning on its trajectory's energy.", "known_errors": ["Against 15 barriers of small molecules on Ru, Rh, Ir and NiAl, derived from measurements (three are those of functionals that match molecular beams, one of them RPBE), the mean absolute error was 0.41 eV (46% of the mean size) in rev-vdW-DF2, 0.50 (55%) in r²SCAN+rVV10, 0.35 (39%) in optB88-vdW and 0.16 (18%) in RPBE. On average rev-vdW-DF2 put the 7 from the gas 0.56 eV (77%) too low, the 5 splittings on the surface 0.29 eV (31%) too low and the 3 recombinations 0.28 eV (22%) too high. In rev-vdW-DF2, 29 differences between them of over 0.2 eV (0.87 on average) were 58% off, and 86% had the right sign. So rev-vdW-DF2 missed our pass mark (0.2 eV and 25%, with differences under 50% off and 85% right in sign). RPBE met it. Trends between faces are barely tested. No measured case had a halogen, a precursor or a large ligand, or was on Mo or a silicide.", "In all 26 whole reactions that were checked against tabulated enthalpies (of metal halides, carbonyls and RuO₄), all four methods put the way from the gaseous precursor to the film too far uphill, by a mean 1.6 to 1.9 eV a molecule (47% to 57% of the mean size). Their spread doesn't show this error, and how it's shared among the steps is unknown.", "A random 162 steps were searched again on PET-MAD alone, about three times as hard and from another seed. In rev-vdW-DF2 its top was over 0.1 eV lower (about 14% of a typical barrier) in 24, and that much higher in 11. Only 10 of the lower ones were converged saddles that lead to the products, and those were at most 0.5 eV lower.", "As a test of the program alone, VASP made r²SCAN+rVV10 single points on the same structures for 1099 steps of smaller fragments without spin. Its barriers differed from our DFT code's by a mean 0.004 eV (0.6% of their mean size), and by at most 0.03."], "outcome": "The top is a saddle that was converged on DFT's forces, with a negative curvature along its mode. DFT relaxations from its two sides gave the structures before and after it. Those could stop at 0.05 eV/Å, so either may be a shelf and no true minimum.", "top_above_the_reactants_eV": {"rev-vdW-DF2": 0.36, "r²SCAN+rVV10": 0.47, "optB88-vdW": 0.36, "RPBE": 0.58, "range": "0.22 eV, 50% of their mean size (0.11 eV without RPBE)"}, "reaction_energy_eV": {"rev-vdW-DF2": -0.93, "r²SCAN+rVV10": -1.05, "optB88-vdW": -0.85, "RPBE": -0.83, "range": "0.22 eV, 24% of their mean size (0.20 eV without RPBE)", "signs": "agree"}, "rates": {"about": "By transition-state theory, at kT/h over the highest in free energy of the top and the two sides, with no tunnelling, diffusion or count of equivalent paths. Where two fragments meet, a constant is per site, and is to be multiplied by both coverages. The adsorbate's atoms vibrate harmonically on a rigid slab, with imaginary modes and those under 50 cm⁻¹ raised to that, which understates the entropy of what is loosely bound.", "°C": [200, 300, 400], "forward": {"rev-vdW-DF2_zero_point_change_to_the_top_eV": -0.02, "rev-vdW-DF2_prefactor_over_the_top_at_300_°C_per_s": "5.6e+12", "log10_rate_constant_per_s": {"rev-vdW-DF2": [9.0, 9.7, 10.2], "r²SCAN+rVV10": [7.9, 8.8, 9.4], "optB88-vdW": [9.1, 9.7, 10.2], "RPBE": [6.7, 7.8, 8.6], "range": [2.4, 1.9, 1.6], "range_without_RPBE": [1.2, 0.9, 0.8]}}, "backward": {"rev-vdW-DF2_zero_point_change_to_the_top_eV": 0.05, "rev-vdW-DF2_prefactor_over_the_top_at_300_°C_per_s": "1.6e+13", "log10_rate_constant_per_s": {"rev-vdW-DF2": [-1.1, 1.4, 3.2], "r²SCAN+rVV10": [-3.5, -0.6, 1.5], "optB88-vdW": [-0.3, 2.1, 3.8], "RPBE": [-2.4, 0.3, 2.3], "range": [3.2, 2.7, 2.3], "range_without_RPBE": [3.2, 2.7, 2.3]}}}, "in_rev-vdW-DF2": {"apart": {"Mo(cyclo[CCHCHCHCH])(CH2CHCH2)(CO)2*": "Mo to 3 Mo; C to 1 Mo (×2); C to 2 Mo (×3); C to 4 Mo; O to 2 Mo; O to 1 Mo", "Mo(CH2CHCH2)(CO)2*": "Mo to 7 Mo; C to 1 Mo (×2); C to 2 Mo (×2); O to 2 Mo (×2)", "cyclo[CCHCHCHCH]*": "C to 3 Mo; C to 2 Mo; C to 1 Mo (×3)"}, "along_the_path": {"before": {"eV_against_the_top_on_the_structures_mesh": -0.01, "parting_Mo1–C10_Å": 2.36, "bonded": "Mo to 4 Mo; C to 1 Mo (×3); C to 2 Mo (×2); H to 1 Mo; C to 3 Mo; O to 1 Mo (×2); C to 4 Mo"}, "top": {"eV_against_the_top_on_the_structures_mesh": 0.0, "parting_Mo1–C10_Å": 2.54, "bonded": "Mo to 4 Mo; C to 1 Mo (×3); C to 2 Mo (×2); H to 1 Mo; C to 3 Mo; O to 1 Mo (×2); C to 4 Mo"}, "after": {"eV_against_the_top_on_the_structures_mesh": -0.87, "parting_Mo1–C10_Å": 3.67, "bonded": "Mo to 4 Mo; C to 1 Mo (×4); C to 3 Mo; C to 2 Mo (×2); O to 1 Mo (×2); C to 4 Mo"}}, "at_the_top": {"bonds_to_the_slab_Å": {"Mo1–Mo(s)": [2.54, 2.84, 2.86, 3.18], "C7–Mo(s)": [2.54], "C10–Mo(s)": [2.31, 2.31], "C13–Mo(s)": [2.39], "C15–Mo(s)": [2.46], "C17–Mo(s)": [2.35, 2.48], "H18–Mo(s)": [2.08], "C19–Mo(s)": [2.18, 2.48, 2.58], "O20–Mo(s)": [2.09], "C21–Mo(s)": [2.08, 2.15, 2.44, 2.51], "O22–Mo(s)": [2.45]}, "own_bonds_Å": {"Mo1–C2": 2.38, "Mo1–C5": 2.26, "C2–C5": 1.4, "Mo1–C7": 2.32, "C5–C7": 1.45, "Mo1–C10": 2.54, "C10–C11": 1.45, "C11–C13": 1.42, "C13–C15": 1.42, "C10–C17": 1.48, "C15–C17": 1.46, "Mo1–C19": 2.03, "C19–O20": 1.3, "Mo1–C21": 2.22, "Mo1–O22": 2.21, "C21–O22": 1.33}, "bader_charge_e": -2.73, "bader_charges_e": {"Mo1": 1.14, "C2": -0.15, "C5": -0.12, "C7": -0.28, "C10": -0.49, "C11": -0.1, "C13": -0.17, "C15": -0.15, "C17": -0.26, "C19": 0.03, "O20": -1.13, "C21": -0.28, "O22": -1.09}, "work_function_eV": {"clean": 4.27, "with_it": 4.18}, "d_band_centre_of_the_bonded_atoms_when_clean_eV": -0.15, "largest_move_of_a_slab_atom_Å": 0.23, "wavenumbers_cm-1": "39 80 102 105 125 149 164 172 180 190 196 207 238 249 278 315 329 339 344 350 378 415 448 494 524 554 559 588 711 727 729 756 769 787 820 844 867 888 921 933 942 973 1023 1049 1068 1094 1146 1163 1191 1204 1228 1285 1344 1364 1384 1416 1486 2740 2889 3046 3053 3069 3077 3092 3127 3135", "structure_Å": "Mo1 0.00 0.00 1.58; C2 -0.70 -0.15 3.85; H3 -0.29 0.60 4.53; H4 -1.79 -0.21 3.78; C5 0.11 -1.23 3.47; H6 1.13 -1.28 3.85; C7 -0.30 -2.14 2.42; H8 -1.35 -2.43 2.38; H9 0.37 -3.01 2.28; C10 2.34 -1.00 1.56; C11 3.04 -2.19 2.02; H12 2.61 -3.19 2.10; C13 4.38 -1.89 2.38; H14 5.07 -2.59 2.85; C15 4.63 -0.52 2.10; H16 5.47 0.06 2.45; C17 3.39 0.05 1.59; H18 3.16 1.07 1.99; C19 -2.01 -0.17 1.33; O20 -3.10 -0.64 1.86; C21 0.55 1.98 0.74; O22 1.20 1.82 1.88; Mo(s) 0.73 0.72 -1.43; Mo(s) -1.51 -0.63 -0.74; Mo(s) -1.51 1.94 0.11; Mo(s) 0.78 -1.93 0.13; Mo(s) 2.95 -0.58 -0.63; Mo(s) 5.15 -1.88 0.11; Mo(s) 2.93 2.02 0.15; Mo(s) -3.75 -1.68 0.17; Mo(s) 0.68 3.46 -0.73"}}, "notes": ["Whatever has over nine atoms other than H is in a wider cell than the rest. Each energy is taken against its own cell's clean slab."], "doubts": ["Some of these results are doubtful; see the notes after them."], "notes_on_the_results": {"doubts": ["On a rigid slab the saddle has no imaginary mode, so its lowest one is left out of the rates."]}, "run_times": ["a search for a fragment's poses with the learned potential PET-MAD (130 atoms): 1,638 s on 16 vCPUs (AMD EPYC).", "a search for a step's saddles with the learned potential PET-MAD, 2 runs (130 atoms): 4,757 to 8,118 s each on 16 vCPUs (Intel Xeon).", "rev-vdW-DF2 search for a saddle and its ends in our DFT code, with the learned potential PET-MAD choosing the steps, 3 runs (130 atoms): 1,574 to 3,929 s each on 16 vCPUs (AMD EPYC, Intel Xeon).", "rev-vdW-DF2 relaxation of a slab in our DFT code (108 atoms): 110 s on 16 vCPUs (AMD EPYC).", "rev-vdW-DF2 single point on a slab in our DFT code, with a search for lower electronic states, 3 runs (108 to 130 atoms): 54 to 1,878 s each on 16 vCPUs (AMD EPYC, Intel Xeon).", "r²SCAN+rVV10 single point on a slab in our DFT code, with a search for lower electronic states, 2 runs (108 to 130 atoms): 330 to 363 s each on 16 vCPUs (AMD EPYC, Intel Xeon).", "optB88-vdW single point on a slab in our DFT code, with a search for lower electronic states, 2 runs (108 to 130 atoms): 64 to 114 s each on 16 vCPUs (AMD EPYC, Intel Xeon).", "RPBE single point on a slab in our DFT code, with a search for lower electronic states, 2 runs (108 to 130 atoms): 64 to 70 s each on 16 vCPUs (AMD EPYC, Intel Xeon).", "searches for saddles and their ends with a learned potential, and not DFT (130 atoms): 56 s on one shared H100.", "rev-vdW-DF2 force constants of an adsorbate by finite differences in our DFT code, 4 runs (130 atoms): 2,540 to 4,041 s each on 16 vCPUs (Intel Xeon)."]}